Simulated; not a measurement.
{"formula": "Al2O3", "crystal": "Al2O3", "space_group": "R-3c", "property": "how much a point defect lowers the lattice thermal conductivity", "of": {"defect": "Fe between the atoms", "charge": 2, "unpaired_electrons": 0, "masses_amu": {"Fe": 55.8}, "1e20_per_cm3_as_percent_of_the_atoms": 0.085}, "series": ["Defects between the atoms in Al2O3, at a charge of +2, as scatterers of heat", "Fe between the atoms in Al2O3, at each charge, as a scatterer of heat", "Fe between the atoms in different crystals, at a charge of +2, as a scatterer of heat"], "method": {"programs": "VASP 6.6.1 for the forces, phono3py 4.13 for three-phonon scattering and the Boltzmann equation, FourPhonon 1.3 for four-phonon scattering, and our own scripts for the sum over the three lowest branches, isotope scattering (by Tamura's formula), relaxations, force constants and T-matrix", "steps": ["The defect's spin and starting structure were taken from a separate search of ours in VASP, among several structures. By that search's energies in r²SCAN, set against HSE06's band edges, this is its stable charge for Fermi levels from 2.09 to 4.96 eV above the valence-band top, in a gap of 8.11 eV.", "It was relaxed in r²SCAN in supercells of 80 and 160 sites, and from r²SCAN's structure in HSE06 and in PBEsol in 80, each at that method's own lattice constants, in a uniform background charge. Its distances and stretching constants are given for the large supercell in r²SCAN, and for the small one in the other two.", "In each of those, force constants were calculated for the guest and its first neighbours, and for any far-moved or spin-bearing atoms and their neighbours, by moves of ±0.02 Å, with symmetry used for equivalent atoms. In r²SCAN's small supercell that was done for the nearest 15 atoms, out to about the second neighbours, and every method takes the outer ones' part from there. In r²SCAN's large supercell it was also done for 8 atoms at the ends of the bonds beyond those that the strain weakens most, and every method takes their part from there. HSE06 and PBEsol take the change from the small supercell to the large one from r²SCAN. Further out, to about 8 Å, the change in the force constants comes from the defect's strain and the pure crystal's third-order constants.", "Each phonon's rate of scattering is the T-matrix's, which holds to all orders for one defect in an endless crystal (after Mingo and others, 2010). It's averaged over the defect's orientations, multiplied by the concentration, and added to the phonon's other rates. A rate that is given for a frequency is a weighted mean over the phonons within about 12% of it, each scaled to it as the fourth power (or within about 20% and as the square, for the pure crystal's). So near a sharp resonance it can be far from the rate at that very frequency. Mass and bonds interfere, so their separate parts don't add up to the whole. A resonance here is a frequency at which one scattering channel's phase shift rises through an odd multiple of π/2, where that channel scatters as strongly as it can. It may be sharp or very broad, and is counted only if the shift goes on by at least 0.1π before it falls back. The shifts are found with the crystal's spectrum smoothed over about 0.2% of its highest frequency, so a resonance that needs a sharper feature of that spectrum, such as a flat band's edge, isn't counted. In 200 tests on coarser grids of frequencies and wavevectors, 96% gave the same result within 3%. In the others the lowest resonance moved by up to 60%, or was found on only one grid.", "The pure crystal was relaxed in each method, at 0 K and with no thermal expansion. HSE06's was relaxed in r²SCAN with the hybrid's change in the forces and stress added, as found in a supercell of 80 atoms.", "Its harmonic force constants come from moving each atom by ±0.02 Å, in r²SCAN in a supercell of 160 atoms. HSE06's and PBEsol's are those, plus the method's own difference from r²SCAN in 80 atoms. Each supercell has one k-point, away from Γ, and a cutoff of 420 eV. The dipoles' long-range part has VASP's Born charges in PBEsol, and the electronic permittivity in r²SCAN from our DFT code. It's multiplied by 1.01 in HSE06 and 0.92 in PBEsol, as fitted to their distant force constants.", "Its third- and fourth-order constants were fitted to the forces in small, randomly shaken supercells, in r²SCAN and in PBEsol. HSE06 has no fit of its own. It takes r²SCAN's, with the third order multiplied by 0.99, the ratio of the two methods' cubic forces in one shaken supercell.", "The conductivity is the lattice's alone, with three-phonon, four-phonon and natural isotope scattering, and is a mean over directions unless one is named. Relaxation times were summed over a mesh of 2,535 wavevectors, except in the three lowest branches, which our own script summed over 6,000 distinct ones that crowd towards Γ. There the three- and four-phonon rates are interpolated, with the three-phonon ones near Γ calculated on meshes two and four times as fine. For longer waves than were calculated, both are taken to fall as the square of the frequency. What the full solution of the Boltzmann equation adds to the relaxation times' result was taken from a mesh of 441 wavevectors, and the tunnelling between branches was added."], "known_error": "This method missed our pass mark against measurements at 300 K. For 11 impurities that give few free carriers, r²SCAN's added thermal resistivity is typically off by a factor of 1.6, either way, where the mark was 1.5. The worst three are off by 2.5 to 3, and the conductivity itself typically by 22%. Of 21 pairs of their samples that differ clearly, 15 are in the right order. A twelfth impurity gave no result. No oxide or interstitial is in that check. It's much worse for dopants that give free carriers. For five in Si, 3C-SiC and GaN, the measured added resistivity is typically four times r²SCAN's, and can be far more, probably because the carriers' own scattering is left out. So these values aren't those of a crystal with that many free carriers. The change in the force constants is cut off beyond the nearest atoms, in every method alike. Against r²SCAN's own forces for a frozen sound wave, on ten dopants, that put the bonds' part of the scattering off by about 10% in the middle of the acoustic band, and by a typical factor of 1.5 (2.7 at worst) at the lowest frequencies tested, either way. Against published calculations of 12 defects, r²SCAN's added resistivity is within 40% for nine. For three shallow dopants it's about two to four times smaller than theirs, which we haven't explained."}, "results": {"r²SCAN": {"mean_conductivity_at_300_K_without_free_carriers_W_per_m_K": {"pure": 38.8, "1e17 per cm³": 38.8, "1e18 per cm³": 38.7, "1e19 per cm³": 37.6, "1e20 per cm³": 30.7, "1e21 per cm³": 16.4}, "defects_per_cm3_that_lower_it_by": {"a tenth": 3.7e+19, "half": 6e+20}, "with_1e20_defects_per_cm3": {"fall_at_300_K_percent": 21, "added_thermal_resistivity_at_300_K_m_K_per_kW": 6.8, "conductivity_at_300_K_with_part_of_the_scattering_W_per_m_K": {"the change of the bonds alone, as if the guest had no mass": 32.2}, "other_conductivities_W_per_m_K": {"across c, at 300 K": {"pure": 38.9, "with_defects": 30.8}, "along c, at 300 K": {"pure": 38.7, "with_defects": 30.4}, "at 200 K": {"pure": 76.0, "with_defects": 52.3}, "at 400 K": {"pure": 26.5, "with_defects": 22.4}, "at 600 K": {"pure": 16.7, "with_defects": 15.1}, "with boundaries that limit free paths to 20 nm, at 300 K": {"pure": 13.3, "with_defects": 10.7}, "with boundaries that limit free paths to 100 nm, at 300 K": {"pure": 22.5, "with_defects": 17.1}, "with boundaries that limit free paths to 1000 nm, at 300 K": {"pure": 32.2, "with_defects": 24.6}}, "below_which_half_of_the_heat_is_carried_by_relaxation_times_at_300_K": {"frequency_THz": {"pure": 5.1}, "free_path_nm": {"pure": 53}}, "mean_scattering_rates_of_phonons_at_300_K_per_ns": {"2 THz": {"by_the_defects": 1.1, "by_their_bonds_alone": 0.78, "in_the_pure_crystal": 33}, "3 THz": {"by_the_defects": 5.6, "by_their_bonds_alone": 3.9, "in_the_pure_crystal": 75}, "4 THz": {"by_the_defects": 19, "by_their_bonds_alone": 13, "in_the_pure_crystal": 130}, "6 THz": {"by_the_defects": 150, "by_their_bonds_alone": 88, "in_the_pure_crystal": 260}, "8 THz": {"by_the_defects": 200, "by_their_bonds_alone": 170, "in_the_pure_crystal": 360}, "12 THz": {"by_the_defects": 190, "by_their_bonds_alone": 180, "in_the_pure_crystal": 350}}}, "lowest_resonance": {"frequency_THz": 7.4}, "the_guest's_neighbours": [{"to": "6 O", "distance_Å": 1.95, "stretching_constant_eV_per_Å2": 11.1}, {"to": "2 Al", "distance_Å": 2.22, "stretching_constant_eV_per_Å2": 10.0}], "principal_stiffnesses_against_moving_that_atom_alone_eV_per_Å2": {"Fe": [36.2, 36.2, 39.2]}}, "HSE06": {"mean_conductivity_at_300_K_without_free_carriers_W_per_m_K": {"pure": 36.7, "1e17 per cm³": 36.7, "1e18 per cm³": 36.6, "1e19 per cm³": 35.6, "1e20 per cm³": 29.3, "1e21 per cm³": 15.8}, "defects_per_cm3_that_lower_it_by": {"a tenth": 3.9e+19, "half": 6.4e+20}, "with_1e20_defects_per_cm3": {"fall_at_300_K_percent": 20, "added_thermal_resistivity_at_300_K_m_K_per_kW": 6.9, "conductivity_at_300_K_with_part_of_the_scattering_W_per_m_K": {"the change of the bonds alone, as if the guest had no mass": 30.6}, "other_conductivities_W_per_m_K": {"across c, at 300 K": {"pure": 36.7, "with_defects": 29.4}, "along c, at 300 K": {"pure": 36.6, "with_defects": 29.0}, "at 200 K": {"pure": 71.3, "with_defects": 49.7}, "at 400 K": {"pure": 25.2, "with_defects": 21.4}, "at 600 K": {"pure": 15.9, "with_defects": 14.4}, "with boundaries that limit free paths to 20 nm, at 300 K": {"pure": 12.9, "with_defects": 10.4}, "with boundaries that limit free paths to 100 nm, at 300 K": {"pure": 21.5, "with_defects": 16.5}, "with boundaries that limit free paths to 1000 nm, at 300 K": {"pure": 30.5, "with_defects": 23.5}}, "below_which_half_of_the_heat_is_carried_by_relaxation_times_at_300_K": {"frequency_THz": {"pure": 5.1}, "free_path_nm": {"pure": 51}}, "mean_scattering_rates_of_phonons_at_300_K_per_ns": {"2 THz": {"by_the_defects": 1.2, "by_their_bonds_alone": 0.84, "in_the_pure_crystal": 35}, "3 THz": {"by_the_defects": 6.0, "by_their_bonds_alone": 4.3, "in_the_pure_crystal": 80}, "4 THz": {"by_the_defects": 21, "by_their_bonds_alone": 14, "in_the_pure_crystal": 140}, "6 THz": {"by_the_defects": 160, "by_their_bonds_alone": 99, "in_the_pure_crystal": 280}, "8 THz": {"by_the_defects": 190, "by_their_bonds_alone": 170, "in_the_pure_crystal": 380}, "12 THz": {"by_the_defects": 190, "by_their_bonds_alone": 190, "in_the_pure_crystal": 380}}}, "lowest_resonance": {"frequency_THz": 7.3}, "the_guest's_neighbours": [{"to": "6 O", "distance_Å": 1.94, "stretching_constant_eV_per_Å2": 11.2}, {"to": "2 Al", "distance_Å": 2.22, "stretching_constant_eV_per_Å2": 9.8}], "principal_stiffnesses_against_moving_that_atom_alone_eV_per_Å2": {"Fe": [36.7, 36.7, 40.1]}}, "PBEsol": {"mean_conductivity_at_300_K_without_free_carriers_W_per_m_K": {"pure": 35.9, "1e17 per cm³": 35.9, "1e18 per cm³": 35.8, "1e19 per cm³": 34.8, "1e20 per cm³": 28.4, "1e21 per cm³": 15.2}, "defects_per_cm3_that_lower_it_by": {"a tenth": 3.8e+19, "half": 6e+20}, "with_1e20_defects_per_cm3": {"fall_at_300_K_percent": 21, "added_thermal_resistivity_at_300_K_m_K_per_kW": 7.3, "conductivity_at_300_K_with_part_of_the_scattering_W_per_m_K": {"the change of the bonds alone, as if the guest had no mass": 29.9}, "other_conductivities_W_per_m_K": {"across c, at 300 K": {"pure": 36.1, "with_defects": 28.7}, "along c, at 300 K": {"pure": 35.5, "with_defects": 27.9}, "at 200 K": {"pure": 69.5, "with_defects": 47.9}, "at 400 K": {"pure": 24.7, "with_defects": 20.9}, "at 600 K": {"pure": 15.6, "with_defects": 14.1}, "with boundaries that limit free paths to 20 nm, at 300 K": {"pure": 12.7, "with_defects": 10.3}, "with boundaries that limit free paths to 100 nm, at 300 K": {"pure": 21.2, "with_defects": 16.2}, "with boundaries that limit free paths to 1000 nm, at 300 K": {"pure": 29.9, "with_defects": 22.9}}, "below_which_half_of_the_heat_is_carried_by_relaxation_times_at_300_K": {"frequency_THz": {"pure": 5.0}, "free_path_nm": {"pure": 49}}, "mean_scattering_rates_of_phonons_at_300_K_per_ns": {"2 THz": {"by_the_defects": 1.3, "by_their_bonds_alone": 0.94, "in_the_pure_crystal": 36}, "3 THz": {"by_the_defects": 6.8, "by_their_bonds_alone": 4.7, "in_the_pure_crystal": 81}, "4 THz": {"by_the_defects": 24, "by_their_bonds_alone": 16, "in_the_pure_crystal": 140}, "6 THz": {"by_the_defects": 170, "by_their_bonds_alone": 110, "in_the_pure_crystal": 280}, "8 THz": {"by_the_defects": 180, "by_their_bonds_alone": 160, "in_the_pure_crystal": 360}, "12 THz": {"by_the_defects": 190, "by_their_bonds_alone": 190, "in_the_pure_crystal": 380}}}, "lowest_resonance": {"frequency_THz": 7.1}, "the_guest's_neighbours": [{"to": "6 O", "distance_Å": 1.95, "stretching_constant_eV_per_Å2": 10.6}, {"to": "2 Al", "distance_Å": 2.22, "stretching_constant_eV_per_Å2": 9.9}], "principal_stiffnesses_against_moving_that_atom_alone_eV_per_Å2": {"Fe": [35.2, 35.2, 38.0]}}}, "agreement": "At 300 K, 1e20 of these defects per cm³ lower the mean conductivity by 21% in r²SCAN, 20% in HSE06 and 21% in PBEsol. So the methods agree closely on the added resistivity, whose largest value is 1.07 times the smallest. The lowest resonance is at 7.4 THz in r²SCAN, 7.3 THz in HSE06 and 7.1 THz in PBEsol.", "structure": {"host": {"cell_in_Å": {"r²SCAN": {"a": 4.754, "c": 12.98}, "HSE06": {"a": 4.751, "c": 12.973}, "PBEsol": {"a": 4.773, "c": 13.008}}, "sites_in_r²SCAN": [["Al", "12c", 0.0, 0.0, 0.1482], ["O", "18e", 0.3063, 0.0, 0.25]], "starting_structure": "a measured one from the Crystallography Open Database"}, "the_guest's_place_in_r²SCAN_as_fractions_of_the_cell": [0.0, 0.0, 0.0], "nearby_atoms_in_r²SCAN_in_Å_from_the_guest_with_x_along_a_and_y_in_the_plane_of_a_and_b": [["Fe", 0.0, 0.0, 0.0], ["O", 0.87, 1.37, 1.08], ["O", 1.62, -0.07, -1.08], ["O", -1.62, 0.07, 1.08], ["O", 0.75, -1.44, 1.08], ["O", -0.87, -1.37, -1.08], ["O", -0.75, 1.44, -1.08], ["Al", 0.0, 0.0, 2.22], ["Al", 0.0, 0.0, -2.22], ["Al", 2.43, 1.42, -0.25], ["Al", -0.02, 2.81, 0.25], ["Al", -2.44, 1.39, -0.25], ["Al", 2.44, -1.39, 0.25], ["Al", 0.02, -2.81, -0.25], ["Al", -2.43, -1.42, 0.25]]}, "notes": {"on all the methods": ["These values are for this defect alone, spread at random, with no clusters or precipitates. The higher concentrations may be far more than the crystal can dissolve.", "A charged defect comes with free carriers or with other defects that balance its charge, and their own scattering is left out, as is any heat that carriers conduct. For a shallow dopant, the free carriers can scatter more than the dopant does.", "The charge's pull on the ions is included only within the supercell. In 16 tests in r²SCAN, carrying it on to 11 Å by Coulomb's law typically raised the added resistivity by about 10% (from −4 to +21%), so it's probably a little low here, unless other charges screen that pull. The rates at the lowest frequencies typically rose by half, and at most nearly threefold, while some others fell. In 56 more tests it moved the lowest resonance by over 10% in about a tenth, and at most by a factor of two.", "Spin–orbit coupling is left out.", "In r²SCAN, the added resistivity at 1e20 per cm³ changes by 0.29% without the finest mesh of wavevectors, by relaxation times, and by 0.73% if the second neighbours' own force constants come from the strain alone.", "One of the pure crystal's shear moduli can be found from its long waves in two ways, which elasticity requires to agree. As speeds of sound, they differ by 7% in r²SCAN, probably from errors in the supercell's most distant force constants. ", "The pure crystal's own force constants and scattering rates were calculated once beforehand, in 304 core-hours, which the runs below leave out.", "VASP prints its BRMIX warning once in a charged cell's first, rough run, since that starts from neutral atoms' density. That one is harmless."]}, "run_times": ["r²SCAN relaxation in VASP, 2 runs (81 to 161 atoms): 319 to 889 s each on 16 vCPUs (AMD EPYC).", "r²SCAN force constants in VASP, 4 runs (81 to 161 atoms): 1,165 to 2,103 s each on 16 vCPUs (AMD EPYC).", "the change in the force constants, and the supercell's stability, 5 runs: 1 to 2 s each on 4 vCPUs (AMD EPYC, Intel Xeon).", "the T-matrix, and the Boltzmann equation in phono3py, 3 runs: 188 to 214 s each on 16 vCPUs (AMD EPYC, Intel Xeon).", "the scattering's phase shifts, for any resonances, 3 runs: 55 to 125 s each on 16 vCPUs (AMD EPYC, Intel Xeon).", "HSE06 relaxation in VASP (81 atoms): 657 s on 16 vCPUs (AMD EPYC).", "HSE06 force constants in VASP (81 atoms): 3,276 s on 16 vCPUs (AMD EPYC).", "PBEsol relaxation in VASP (81 atoms): 103 s on 16 vCPUs (AMD EPYC).", "PBEsol force constants in VASP (81 atoms): 553 s on 16 vCPUs (AMD EPYC)."]}